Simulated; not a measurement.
{"formula": "Cs4Ce3YSe8", "space_group": "R-3m", "property": "relaxed structure and formation energy", "method": {"name": "r²SCAN+rVV10", "program": "dft"}, "notes": ["A learned potential took the relaxation's first steps, and DFT finished it. No distortion of lower symmetry was looked for, except any that an order of spins or orbitals brings, so the crystal may be unstable against one.", "The hull is built from a list of measured and predicted phases of these elements, in the same method. Most of those were relaxed by a learned potential and then loosely by DFT, which in a few left the potential's cell as it was.", "In our tests the cohesive energies of 22 transition metals missed by 0.4 eV per atom on average, and a compound carries its elements' errors in proportion.", "A label such as Cs1 counts that element's sites, in the structure's order.", "The formation energy is relative to bcc Cs, fcc Ce, hcp Y (ferromagnetic in r²SCAN+rVV10, unlike the real metal; the moments lower that metal by about 40 meV per Y atom) and trigonal Se.", "Our list of phases has no other structure of this formula, so none was compared.", "r²SCAN leaves the 4f electron of trivalent Ce at the Fermi level, which can make an insulator a metal. A partly filled 4f shell has several states in r²SCAN, and a calculation can end in one that is up to 0.1 eV per atom above the lowest.", "r²SCAN+rVV10 can choose the wrong magnetic order, or give one to a crystal that really has none.", "The moment on Ce is the spin alone, without the orbital moment, which opposes the spin and is usually larger."], "caution": "Some of these results are doubtful; see the notes after them.", "values": {"formation_energy_eV_per_atom": -2.025, "energy_above_hull_meV_per_atom": 4, "cohesive_energy_eV_per_atom": 4.66, "band_gap_eV": 0.83, "density_g_per_cm3": 5.07, "volume_Å3_per_atom": 34.21, "magnetic_order": "ferrimagnetic", "kind_of_order_is_decided_in_this_method": false, "net_moment_μB_per_formula_unit": 1.0, "dimensions_of_bonding": 3, "is_polar": false, "nearest_neighbours_Å": {"Y–Se": 2.92, "Ce–Se": 2.98, "Cs–Se": 3.58}, "neighbours": {"Cs1": "6 Se at 3.65 Å [CsSe₆ octahedron, angles 75 to 105°]", "Cs2": "6 Se (4 at 3.58 and 2 at 3.59 Å)", "Ce": "6 Se (2 at 2.98 and 4 at 3.00 Å) [CeSe₆ octahedron, angles 84 to 96°]", "Y": "6 Se at 2.92 Å [YSe₆ octahedron, angles 86 to 94°]", "Se1": "3 Ce at 2.98 Å and 3 Cs at 3.59 Å", "Se2": "1 Y at 2.92 Å, 2 Ce at 3.00 Å and 3 Cs (2 at 3.58 and 1 at 3.65 Å)"}, "lowest_mixture_of_other_formulas": [{"formula": "CsCeSe2", "space_group": "R-3m", "share_of_atoms": 0.75, "formation_energy_eV_per_atom": -2.023, "structure_is_by_analogy": true}, {"formula": "CsYSe2", "space_group": "R-3m", "share_of_atoms": 0.25, "formation_energy_eV_per_atom": -2.045, "structure_is_by_analogy": true}], "energy_above_that_mixture_meV_per_atom": 4}, "structure": {"cell": {"a": 8.716, "c": 24.954}, "sites": [["Cs", "3a", 0, 0, 0], ["Cs", "9e", 0.5, 0, 0], ["Ce", "9d", 0.5, 0, 0.5], ["Y", "3b", 0, 0, 0.5], ["Se", "6c", 0, 0, 0.2309], ["Se", "18h", 0.1624, 0.8376, 0.5632]], "relaxed_in": "r²SCAN+rVV10", "before_relaxation": {"source": "a calculated one from the Alexandria database", "space_group": "R-3m", "cell": {"a": 8.799, "c": 25.11}, "sites": [["Cs", "3a", 0, 0, 0], ["Cs", "9e", 0.5, 0, 0], ["Ce", "9d", 0.5, 0, 0.5], ["Y", "3b", 0, 0, 0.5], ["Se", "6c", 0, 0, 0.2299], ["Se", "18h", 0.1631, 0.8369, 0.5625]]}}, "notes_on_the_results": {"notes": ["The lowest orders that were compared lie within 1 meV per magnetic atom of each other, so in this method the crystal would order only below about 10 K, if at all, unless other pairs of spins couple more strongly.", "Through its 6 Se, Ce shares edges with 4 Ce and 2 Y. Through its 6 Se, Y shares edges with 6 Ce. That count leaves out Cs.", "The magnetic order is undecided, since the lowest states are too close to rank with confidence.", "Whether the band gap is direct is left open, since the calculated cell is nearly 4 copies of a smaller one, whose bands it folds together.", "Beside the open 4f shell of trivalent Ce, the gap in r²SCAN+rVV10 usually opens at the 4f levels, and one of this size was typically a third of HSE06's in our tests."], "on_the_method": {"known_error": "On compounds with a large volume per atom in our tests, it missed measured formation enthalpies by 0.06 eV per atom and volumes by 1.7% on average. Its competing phases and elements may have used any of our builds. Put on one zero, their energies agreed within 0.13 meV per atom in nine of ten, but about one magnetic run in fifty ended in another state."}}, "run_times": {"relaxation_and_ground_state": ["The learned potential PET-MAD, first guess at the structure, which DFT may not use (16 atoms): 12 s on 4 vCPUs (AMD EPYC).", "r²SCAN+rVV10 single point (16 atoms, 25 k-points, spin-polarised): 3.0 min on 4 vCPUs (Intel Xeon).", "r²SCAN+rVV10 single point, 9 runs (spin-polarised): from 42 s (16 atoms, 4×4×4 k-mesh, light settings) to 25 min (32 atoms, 54 k-points) on 16 vCPUs (Intel Xeon), summing to 44 min.", "r²SCAN+rVV10 relaxation (16 atoms, 50 k-points, spin-polarised, 5 steps): 2.4 min on 16 vCPUs (Intel Xeon).", "r²SCAN+rVV10 single point (16 atoms, 50 k-points, light settings): 21 s on 4 vCPUs (Intel Xeon).", "r²SCAN+rVV10 single point with band energies, 2 runs (16 atoms, 108 k-points, spin-polarised): 5.3 min (bands at 68 k-points) and 6.5 min (bands at 5 k-points) on 16 vCPUs (Intel Xeon).", "Together these used 16 vCPU-hours."]}}